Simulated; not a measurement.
{"formula": "Cd4Se3S", "space_group": "Pmn2_1", "property": "point defect", "of": {"defect": "Eu on Cd's site", "site": ["Cd", "4b", 0.2437, 0.6707, 0.0009]}, "method": {"name": "HSE06 supercell at one k-point, with the atoms held where r²SCAN+rVV10 left them after a search in PBEsol, and corrected for its size", "program": "VASP 6.6.1, with our DFT code for the band gap and the permittivities, and pydefect 0.10.1 for the correction", "known_error": "Levels of a 4f shell weren't checked against measurement, but in r²SCAN Eu's lay 1.1 and 2.9 eV nearer the valence band, in two crystals, than an empirical model of spectra puts them."}, "notes": ["Each charge's spin was set by Hund's rule.", "The remaining notes are on the crystal's structure and ground state.", "The gap in r²SCAN+rVV10 is typically 20 to 30% too narrow, by our tests."], "caution": "Some of these results are doubtful; see the notes after them.", "structure": {"cell": {"a": 8.544, "b": 7.399, "c": 6.966}, "sites": [["Cd", "2a", 0, 0.1551, 0], ["Cd", "2a", 0, 0.83, 0.4846], ["Cd", "4b", 0.2437, 0.6707, 0.0009], ["Se", "2a", 0, 0.1633, 0.6203], ["Se", "4b", 0.2491, 0.3324, 0.1211], ["S", "2a", 0, 0.8316, 0.1202]], "relaxed_in": "r²SCAN+rVV10", "starting_structure": "a calculated one from the Alexandria database"}, "values": {"stable_charges": null, "transition_levels": null}, "ground_state": {"method": "r²SCAN+rVV10", "program": "our DFT code", "energy_above_hull_meV_per_atom": 2, "magnetic_order": "none"}, "notes_on_the_results": {"notes": ["Charges from +1 to −1 were calculated, in a supercell of 48 atoms whose images lie 10.2 Å apart. There, at one mean-value k-point, away from Γ, VASP relaxed ten defect structures with PBEsol, and then, with r²SCAN+rVV10, the best at each charge that the defect held. A relaxation stops, often at its first step in the second functional, once it is predicted to gain under 4 meV more in the first or 8 meV in the second, and that gain is counted. One that runs out of steps may have up to 50 meV left. The size correction (after Kumagai and Oba) uses a static permittivity of 9.2 to 9.8 by axis. Of three sites it is on the one that is lowest at a charge of +1, by 0.05 and 0.05 eV in PBEsol. Its other charges were started only there, and on another site its levels may differ.", "VASP then ran HSE06 on two of the defect's structures and on the perfect cell, with the atoms held. Those are the states that were stable in r²SCAN or might become so, and the hybrid hasn't tested any other charge. The valence-band top is the perfect cell's highest level, moved by r²SCAN's step from its k-point to the true top, and the gap of 1.7 eV is HSE06's by our DFT code.", "Its levels in HSE06 aren't settled, since not every run finished soundly.", "Counting from the valence-band top, the study from r²SCAN+rVV10's energies, in the same gap, has (+1/0) at 0.66 eV.", "These further numbers aren't settled. HSE06 has only a state at a charge of 0, and so no level."]}, "run_times": {"this_property": ["Our DFT code, r²SCAN single point, 2 runs (16 atoms): 14 s (24 k-points) and 53 s (96 k-points) on 4 vCPUs (AMD EPYC).", "Our DFT code, r²SCAN single point with band energies (16 atoms, 24 k-points, bands at 54 k-points): 22 s on 16 vCPUs (AMD EPYC).", "Our DFT code, r²SCAN single point with band energies, 2 runs (16 atoms, bands at 4 k-points): 22 s (24 k-points) and 43 s (54 k-points) on 4 vCPUs (AMD EPYC).", "Our DFT code, HSE06 single point (16 atoms, 36 k-points): 3.8 min on 16 vCPUs (AMD EPYC).", "Our DFT code, r²SCAN DFPT Γ-point phonons, permittivity and Born charges with their ground state (16 atoms, 54 k-points, 250-point k-mesh for the density and further k-points of its own for the field's response): 6.5 min on 16 vCPUs (AMD EPYC).", "pydefect, finite-size charge corrections, 9 runs: 2 to 3 s each on 4 vCPUs, summing to 19 s.", "Its runs, timed or not, include those on the perfect crystal, and the semilocal search for the defect's structures."]}}